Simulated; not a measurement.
{"formula": "Er2HfS5", "space_group": "Pnma", "property": "point defect", "of": {"defect": "interstitial H"}, "method": {"name": "HSE06 supercell at one k-point, with the atoms held where r²SCAN left them after a search in PBEsol, and corrected for its size", "program": "VASP 6.6.1, with our DFT code for the band gap and the permittivities, and pydefect 0.10.1 for the correction", "known_error": "Hydrogen's levels were 0.09 eV from measured ones on average in eight semiconductors."}, "notes": ["Charges from +1 to −1 were calculated, in a supercell of 64 atoms whose images lie 10.5 Å apart. There, at one mean-value k-point, away from Γ, VASP relaxed eleven defect structures with PBEsol, and then, with r²SCAN, the best at each charge that the defect held. A relaxation stops, often at its first step in the second functional, once it is predicted to gain under 4 meV more in the first or 8 meV in the second, and that gain is counted. One that runs out of steps may have up to 50 meV left. The size correction (after Kumagai and Oba) uses a static permittivity of 16.8 to 19.1 by axis.", "Only its likeliest places were calculated, so a lower one may have been missed. Only the nearest neighbours are listed, so longer bonds may be left out.", "The remaining notes are on the crystal's structure and ground state.", "Er is calculated as trivalent, with its 4f electrons held in the core, so their moment and levels are left out. Its PAW file is pslibrary's, regenerated with an added f projector that was set by agreement with VASP.", "The gap in r²SCAN is typically 20 to 30% too narrow, by our tests.", "The ground state's values with spin–orbit coupling are our DFT code's without it, plus the changes that VASP finds in r²SCAN, since our DFT code can't add it with our PAW files that hold 4f electrons in the core."], "structure": {"cell": {"a": 11.498, "b": 7.657, "c": 7.207}, "sites": [["Er", "8d", 0.1793, 0.003, 0.0191], ["Hf", "4c", 0.4951, 0.25, 0.0757], ["S", "4c", 0.2078, 0.25, 0.3081], ["S", "4c", 0.3193, 0.25, 0.8299], ["S", "4c", 0.497, 0.25, 0.4485], ["S", "8d", 0.0956, 0.036, 0.6598]], "relaxed_in": "r²SCAN", "starting_structure": "a calculated one from the Materials Project"}, "values": {"host_band_gap_eV": 2.08, "stable_charges": [1, -1], "transition_levels": [{"charges": "+1/-1", "above_valence_band_eV": 1.5, "below_conduction_band_eV": 0.58}]}, "ground_state": {"method": "r²SCAN", "program": "our DFT code", "energy_above_hull_meV_per_atom": 25, "magnetic_order_without_4f_moments": "none"}, "notes_on_the_results": {"notes": ["VASP then ran HSE06 on three of the defect's structures and on the perfect cell, with the atoms held. Those are the states that were stable in r²SCAN or might become so, and the hybrid hasn't tested any other charge. The valence-band top is the perfect cell's highest level, moved by r²SCAN's step from its k-point to the true top, and the gap of 2.1 eV is HSE06's by our DFT code. These values leave out spin–orbit coupling, which narrows the ground state's gap by 0.05 eV. The 4f electrons of Er are held in the core, so any band edge, level or trapping that they would bring is left out.", "As the Fermi level rises through the gap, the defect's charge goes from +1 to −1. (+1/−1) lies 1.50 eV above the valence-band top and 0.58 eV below the conduction-band bottom. It takes more than one electron at once (negative U), and there the charge 0 lies 0.55 eV higher by a hydrogen-like estimate.", "Counting from the valence-band top, the study from r²SCAN's energies, in the same gap, has (+1/−1) at 1.49 eV.", "At a charge of +1, it has 1 S at 1.36 Å. At a charge of −1, it has 1 Hf at 1.91 Å and 1 Er at 2.04 Å."]}, "run_times": {"this_property": ["Our DFT code, r²SCAN single point (32 atoms, 18 k-points): 33 s on 4 vCPUs (Intel Xeon).", "Our DFT code, HSE06 single point (32 atoms, 18 k-points): 3.0 min on 32 vCPUs (Intel Xeon).", "Our DFT code, r²SCAN single point with band energies (32 atoms, 32 k-points, bands at 4 k-points): 16 s on 16 vCPUs (AMD EPYC).", "Our DFT code, r²SCAN DFPT Γ-point phonons, permittivity and Born charges with their ground state (32 atoms, 24 k-points, 144-point k-mesh for the field's response in a reduced basis): 31 min on 16 vCPUs (AMD EPYC).", "pydefect, finite-size charge corrections, 13 runs: 2 to 3 s each on 4 vCPUs (AMD EPYC), summing to 33 s.", "Its runs, timed or not, include those on the perfect crystal, and the semilocal search for the defect's structures."]}}